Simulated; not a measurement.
{"formula": "Sr2ZnBiAs", "space_group": "P2_1/m", "property": "relaxed structure and formation energy", "method": {"name": "r²SCAN+rVV10", "program": "our DFT code"}, "notes": ["A learned potential took the relaxation's first steps, and DFT finished it. No distortion of lower symmetry was looked for, except any that an order of spins or orbitals brings, so the crystal may be unstable against one.", "The values with spin–orbit coupling rest on a further run, with no atom moved. All the others leave it out. In our tests on six compounds, our DFT code and VASP differed by 0.01 eV per atom on average in the coupling's effect on the formation energy.", "The hull is built from a list of measured and predicted phases of these elements, in the same method. Most of those were relaxed by a learned potential and then loosely by DFT, which in a few left the potential's cell as it was.", "Without spin–orbit coupling, which lowers free atoms of Tl, Pb, Bi and Po, the cohesive energy is too high.", "A label such as Sr1 counts that element's sites, in the structure's order.", "Our list of phases has no other structure of this formula, so none was compared.", "Without spin–orbit coupling, the gap in r²SCAN+rVV10 of a compound of Pb, Bi or Po can be far wider than the real one, as it is in PbTe and Bi₂Te₃.", "With spin–orbit coupling a gap in r²SCAN+rVV10 is usually too narrow, so it needn't be nearer the real one than the gap without."], "caution": "Some of these results are doubtful; see the notes after them.", "values": {"formation_energy_eV_per_atom": -0.981, "energy_above_hull_meV_per_atom": 29, "cohesive_energy_eV_per_atom": 3.22, "band_gap_eV": 0.52, "gap_is_direct": true, "least_direct_gap_eV": 0.52, "density_g_per_cm3": 5.53, "volume_Å3_per_atom": 31.51, "magnetic_order": "none", "formation_energy_with_spin_orbit_eV_per_atom": -0.969, "band_gap_with_spin_orbit_eV": 0.4, "least_direct_gap_with_spin_orbit_eV": 0.4, "dimensions_of_bonding": 3, "is_polar": false, "nearest_neighbours_Å": {"Zn–As": 2.34, "Zn–Bi": 2.74, "Sr–As": 2.99}, "neighbours": {"Sr1": "2 As at 3.05 Å (96° apart), 3 Zn (1 at 3.44 and 2 at 3.65 Å) and 3 Bi (2 at 3.55 and 1 at 3.67 Å) [1 more Bi at 4.18 Å]", "Sr2": "3 As (1 at 2.99 and 2 at 3.10 Å), 1 Zn at 3.53 Å and 2 Bi at 3.61 Å [1 more Bi at 4.02 Å]", "Zn": "1 As at 2.34 Å and 2 Bi at 2.74 Å", "Bi": "2 Zn at 2.74 Å (112° apart) and 5 Sr (2 at 3.55, 2 at 3.61 and 1 at 3.67 Å) [1 more Sr at 4.02 Å]", "As": "1 Zn at 2.34 Å and 5 Sr (1 at 2.99, 2 at 3.05 and 2 at 3.10 Å) [AsZnSr₅ octahedron, angles 84 to 101°]"}, "lowest_mixture_of_other_formulas": [{"formula": "Sr2ZnAs2", "space_group": "Ibam", "share_of_atoms": 0.5, "formation_energy_eV_per_atom": -1.158, "structure_is_by_analogy": true}, {"formula": "Sr2ZnBi2", "space_group": "Ibam", "share_of_atoms": 0.5, "formation_energy_eV_per_atom": -0.861, "structure_is_by_analogy": true}], "energy_above_that_mixture_meV_per_atom": 29}, "structure": {"cell": {"a": 7.661, "b": 4.526, "c": 9.464, "beta": 106.24}, "sites": [["Sr", "2e", 0.1942, 0.25, 0.3977], ["Sr", "2e", 0.231, 0.25, 0.9727], ["Zn", "2e", 0.5136, 0.25, 0.7357], ["Bi", "2e", 0.6953, 0.25, 0.302], ["As", "2e", 0.8309, 0.25, 0.823]], "relaxed_in": "r²SCAN+rVV10", "before_relaxation": {"source": "a calculated one from the Alexandria database", "space_group": "P2_1/m", "cell": {"a": 7.805, "b": 4.576, "c": 9.596, "beta": 106.57}, "sites": [["Sr", "2e", 0.1951, 0.25, 0.397], ["Sr", "2e", 0.2286, 0.25, 0.9738], ["Zn", "2e", 0.5127, 0.25, 0.7379], ["Bi", "2e", 0.6983, 0.25, 0.301], ["As", "2e", 0.8309, 0.25, 0.8227]]}}, "notes_on_the_results": {"notes": ["With a gap as narrow as this crystal's, r²SCAN+rVV10 can put the wrong valley lowest, as it does in Ge.", "Through its 2 As, Sr1 shares an edge with 1 Sr, and corners with 6 Sr (Sr–As–Sr 96 to 168°). Through its 3 As, Sr2 shares edges with 3 Sr, and corners with 6 Sr (Sr–As–Sr 94 to 168°). That count leaves out Zn and Bi.", "The formation energy is relative to fcc Sr (ferromagnetic in r²SCAN+rVV10, unlike the real metal; the moments lower that metal by about 8 meV per Sr atom), hcp Zn, rhombohedral Bi and grey As.", "No moments survive from a start with parallel spins.", "The band gap is direct, at Γ.", "Spin–orbit coupling changes the gap by at most a third, and on average narrows the direct gaps by under a third of the least one, so the bands are taken not to be inverted by it."], "on_the_method": {"known_error": "On compounds with a large volume per atom in our tests, it missed measured formation enthalpies by 0.06 eV per atom and volumes by 1.7% on average. Its competing phases and elements may have used any of our builds. Put on one zero, their energies agreed within 0.13 meV per atom in nine of ten, but about one magnetic run in fifty ended in another state."}}, "run_times": {"relaxation_and_ground_state": ["The learned potential PET-MAD, first guess at the structure, which DFT may not use (10 atoms): 16 s on 4 vCPUs (AMD EPYC).", "Our DFT code, r²SCAN+rVV10 single point, 3 runs (10 atoms): from 9 s (36 k-points) to 17 s (120 k-points) on 4 vCPUs (AMD EPYC), summing to 40 s.", "Our DFT code, r²SCAN+rVV10 single point (10 atoms, 128 k-points): 10 s on 16 vCPUs (AMD EPYC).", "Our DFT code, r²SCAN+rVV10 relaxation (10 atoms, 60 k-points, 5 steps): 11 s on 16 vCPUs (AMD EPYC).", "Our DFT code, r²SCAN+rVV10 single point with band energies (10 atoms, 72 k-points, bands at 133 k-points): 16 s on 16 vCPUs (AMD EPYC).", "Our DFT code, r²SCAN+rVV10 single point with band energies (10 atoms, 72 k-points, bands at 16 k-points): 17 s on 4 vCPUs (AMD EPYC).", "Our DFT code, r²SCAN+rVV10+SOC single point with band energies, 2 runs (10 atoms, 36 k-points): 13 s (bands at 13 k-points) and 14 s (with a search for the band edges over many further k-points) on 16 vCPUs (AMD EPYC).", "Together these used 22 vCPU-minutes."]}}